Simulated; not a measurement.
{"formula": "Ba2Sn4Bi5", "space_group": "C2/m", "property": "relaxed structure and formation energy", "method": {"name": "r²SCAN+rVV10", "program": "dft"}, "notes": ["The values with spin–orbit coupling rest on a further run, with no atom moved. All the others leave it out.", "The hull is built from a list of measured and predicted phases of these elements, in the same method. Most of those were relaxed by a learned potential and then loosely by DFT, which in a few left the potential's cell as it was.", "Without spin–orbit coupling, which lowers free atoms of Tl, Pb, Bi and Po, the cohesive energy is too high.", "The states at the Fermi level are averaged over about 0.1 eV.", "A label such as Sn1 counts that element's sites, in the structure's order.", "The formation energy is relative to bcc Ba, grey Sn and rhombohedral Bi.", "Our list of phases has no other structure of this formula, so none was compared."], "structure": {"cell": {"a": 13.03, "b": 6.93, "c": 10.324, "beta": 125.21}, "sites": [["Ba", "4i", 0.2389, 0, 0.7414], ["Sn", "4i", 0.286, 0, 0.1209], ["Sn", "4i", 0.2854, 0, 0.4017], ["Bi", "2a", 0, 0, 0], ["Bi", "8j", 0.0361, 0.2391, 0.3064]], "relaxed_in": "r²SCAN+rVV10", "before_relaxation": {"source": "a calculated one from the Alexandria database", "space_group": "C2/m", "cell": {"a": 13.204, "b": 7.041, "c": 10.427, "beta": 125.73}, "sites": [["Ba", "4i", 0.2377, 0, 0.7325], ["Sn", "4i", 0.2834, 0, 0.1116], ["Sn", "4i", 0.2843, 0, 0.3985], ["Bi", "2a", 0, 0, 0], ["Bi", "8j", 0.0318, 0.2397, 0.3032]]}}, "values": {"formation_energy_eV_per_atom": -0.311, "energy_above_hull_meV_per_atom": 134, "cohesive_energy_eV_per_atom": 3.13, "band_gap_eV": 0.0, "states_at_fermi_level_per_eV_per_atom": 0.48, "unenhanced_sommerfeld_coefficient_mJ_per_K2_per_mol_of_atoms": 1.14, "density_g_per_cm3": 7.83, "volume_Å3_per_atom": 34.62, "magnetic_order": "none", "formation_energy_with_spin_orbit_eV_per_atom": -0.312, "band_gap_with_spin_orbit_eV": 0.0, "states_at_fermi_level_with_spin_orbit_per_eV_per_atom": 0.52, "dimensions_of_bonding": 3, "is_polar": false, "nearest_neighbours_Å": {"Sn–Sn": 2.9, "Sn–Bi": 3.11, "Ba–Sn": 3.6}, "neighbours": {"Ba": "6 Sn at 3.60 to 3.89 Å and 6 Bi (4 at 3.71 and 2 at 4.03 Å) [2 more Bi at 4.50 Å]", "Sn1": "1 Sn at 2.90 Å, 3 Bi (1 at 3.18 and 2 at 3.22 Å) and 3 Ba (1 at 3.60 and 2 at 3.83 Å)", "Sn2": "1 Sn at 2.90 Å, 5 Bi (2 at 3.11, 2 at 3.25 and 1 at 3.64 Å) and 3 Ba (2 at 3.71 and 1 at 3.89 Å)", "Bi1": "4 Sn (2 at 3.18 and 2 at 3.64 Å) and 4 Bi at 3.36 Å", "Bi2": "3 Sn (1 at 3.11, 1 at 3.22 and 1 at 3.25 Å), 3 Bi (1 at 3.31, 1 at 3.36 and 1 at 3.62 Å) and 3 Ba (2 at 3.71 and 1 at 4.03 Å)"}, "lowest_mixture_of_other_formulas": [{"formula": "BaBi2", "space_group": "P2_1/m", "share_of_atoms": 0.545, "formation_energy_eV_per_atom": -0.817, "structure_is_by_analogy": true}, {"formula": "Sn", "share_of_atoms": 0.364}, {"formula": "Bi", "share_of_atoms": 0.091}], "energy_above_that_mixture_meV_per_atom": 134}, "notes_on_the_results": {"notes": ["DFT reaches this structure both by itself and after a learned potential has taken the relaxation's first steps. No distortion of lower symmetry was looked for, except any that an order of spins or orbitals brings, so the crystal may be unstable against one.", "No moments survive from a start with parallel spins."], "on_the_method": {"known_error": "On compounds with a large volume per atom in our tests, it missed measured formation enthalpies by 0.06 eV per atom and volumes by 1.7% on average. Its competing phases and elements may have used any of our builds. Put on one zero, their energies agreed within 0.13 meV per atom in nine of ten, but about one magnetic run in fifty ended in another state."}}, "run_times": {"relaxation_and_ground_state": ["The learned potential PET-MAD, first guess at the structure, which DFT may not use (11 atoms): 12 s on 4 vCPUs (Intel Xeon).", "r²SCAN+rVV10 single point, 2 runs (11 atoms, 30 k-points, spin-polarised): 23 to 32 s each on 4 vCPUs (AMD EPYC).", "r²SCAN+rVV10 single point, 3 runs (11 atoms): from 9 s (100 k-points, light settings) to 15 s (245 k-points) on 16 vCPUs (AMD EPYC), summing to 35 s.", "r²SCAN+rVV10 relaxation, 2 runs (11 atoms): 13 s (45 k-points, 7 steps) and 31 s (108 k-points, 11 steps) on 16 vCPUs (AMD EPYC).", "r²SCAN+rVV10 single point with band energies (11 atoms, 120 k-points, bands at 164 k-points): 17 s on 16 vCPUs (AMD EPYC).", "r²SCAN+rVV10 single point with density of states (11 atoms, 60 k-points, 480-point k-mesh for the density of states): 17 s on 16 vCPUs (AMD EPYC).", "r²SCAN+rVV10+SOC single point with density of states (11 atoms, 60 k-points, 480-point k-mesh for the density of states): 32 s on 16 vCPUs (AMD EPYC).", "Together these used 43 vCPU-minutes."]}}